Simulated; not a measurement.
{"formula": "Pb2ZnNpS5", "space_group": "Cmc2_1", "property": "relaxed structure and formation energy", "method": {"name": "r²SCAN", "program": "dft", "known_error": "On compounds of Pa to Cm in our tests, with or without rVV10, it missed over 50 measured formation enthalpies by 0.07 to 0.08 eV per atom and 147 volumes by 2.2% on average."}, "notes": ["A learned potential took the relaxation's first steps, and DFT finished it. No distortion of lower symmetry was looked for, except any that an order of spins or orbitals brings, so the crystal may be unstable against one.", "The values with spin–orbit coupling rest on a further run, with no atom moved and the spins started along c. All the others leave it out. With Pa to Cm we haven't tested the coupling's effect on the formation energy against measurement, and it can differ much between functionals and between programs.", "The hull is built from a list of measured and predicted phases of these elements, in the same method. Most of those were relaxed by a learned potential and then loosely by DFT, which in a few left the potential's cell as it was.", "In our tests the cohesive energies of Th to Cm missed by up to 1 eV per atom.", "Without spin–orbit coupling, which lowers free atoms of Tl, Pb, Bi and Po, the cohesive energy is too high.", "A label such as Pb1 counts that element's sites, in the structure's order.", "The formation energy is relative to fcc Pb, hcp Zn, α-Np and orthorhombic S₈.", "Our list of phases has no other structure of this formula, so none was compared.", "A partly filled 5f shell has several states in r²SCAN, and a calculation can end in one that is up to 0.1 eV per atom above the lowest, with another gap and another ranking of the magnetic orders.", "The moments on neptunium are the spins alone, without the orbital moment, which opposes the spin and is usually as large or larger. The real moments on neptunium, and their order, may be quite different, or they may vanish.", "Neptunium has no stable isotope, so this crystal is radioactive.", "r²SCAN can choose the wrong magnetic order, or give one to a crystal that really has none."], "caution": "Some of these results are doubtful; see the notes after them.", "structure": {"cell": {"a": 3.988, "b": 17.217, "c": 12.723}, "sites": [["Pb", "4a", 0, 0.0974, 0], ["Pb", "4a", 0, 0.121, 0.3383], ["Zn", "4a", 0, 0.4438, 0.2293], ["Np", "4a", 0, 0.2035, 0.6328], ["S", "4a", 0, 0.045, 0.6294], ["S", "4a", 0, 0.2869, 0.9908], ["S", "4a", 0, 0.3082, 0.275], ["S", "4a", 0, 0.3588, 0.6542], ["S", "4a", 0, 0.494, 0.8868]], "relaxed_in": "r²SCAN", "before_relaxation": {"source": "a calculated one from the Alexandria database", "space_group": "Cmc2_1", "cell": {"a": 3.997, "b": 17.355, "c": 12.63}, "sites": [["Pb", "4a", 0, 0.1046, 0], ["Pb", "4a", 0, 0.117, 0.3472], ["Zn", "4a", 0, 0.4419, 0.2221], ["Np", "4a", 0, 0.2051, 0.6364], ["S", "4a", 0, 0.0492, 0.6197], ["S", "4a", 0, 0.2854, 0.9956], ["S", "4a", 0, 0.3072, 0.2766], ["S", "4a", 0, 0.3589, 0.6563], ["S", "4a", 0, 0.4976, 0.8837]]}}, "values": {"formation_energy_eV_per_atom": -1.11, "energy_above_hull_meV_per_atom": 33, "cohesive_energy_eV_per_atom": 4.03, "band_gap_eV": 0.96, "gap_is_direct": false, "least_direct_gap_eV": 0.98, "density_g_per_cm3": 6.67, "volume_Å3_per_atom": 24.27, "magnetic_order": "ferromagnetic", "kind_of_order_is_decided_in_this_method": false, "net_moment_μB_per_formula_unit": 3.0, "formation_energy_with_spin_orbit_eV_per_atom": -1.049, "band_gap_with_spin_orbit_eV": 0.88, "dimensions_of_bonding": 3, "is_polar": true, "nearest_neighbours_Å": {"Zn–S": 2.27, "Np–S": 2.69, "Pb–S": 2.88}, "neighbours": {"Pb1": "6 S at 2.90 to 3.26 Å [2 more S at 3.85 Å]", "Pb2": "7 S at 2.88 to 3.32 Å [2 more S at 3.90 to 3.93 Å]", "Zn": "4 S (1 at 2.27, 2 at 2.37 and 1 at 2.40 Å) [ZnS₄ tetrahedron, angles 102 to 116°]", "Np": "6 S (1 at 2.69, 4 at 2.70 and 1 at 2.73 Å) [NpS₆ octahedron, angles 85 to 95°]", "S1": "2 Zn at 2.37 Å (114° apart), 1 Np at 2.73 Å and 1 Pb at 2.95 Å", "S2": "2 Np at 2.70 Å (95° apart) and 3 Pb (2 at 3.20 and 1 at 3.26 Å)", "S3": "1 Zn at 2.40 Å, 2 Np at 2.70 Å and 1 Pb at 3.32 Å", "S4": "1 Np at 2.69 Å and 4 Pb (2 at 2.90 and 2 at 3.10 Å)", "S5": "1 Zn at 2.27 Å and 4 Pb (2 at 2.88 and 2 at 3.04 Å)"}, "shortest_distances_of_other_pairs_Å": {"Zn–Np": 3.45, "Pb–Zn": 3.9, "Pb–Pb": 3.99, "Zn–Zn": 3.99, "Np–Np": 3.99}, "lowest_mixture_of_other_formulas": [{"formula": "PbS", "space_group": "Fm-3m", "share_of_atoms": 0.444, "formation_energy_eV_per_atom": -0.666, "structure_is_from": "the Materials Project"}, {"formula": "Np3S5", "space_group": "Pnma", "share_of_atoms": 0.222, "formation_energy_eV_per_atom": -2.105, "structure_is_from": "the Materials Project"}, {"formula": "ZnS", "space_group": "F-43m", "share_of_atoms": 0.222, "formation_energy_eV_per_atom": -0.982, "structure_is_from": "the Materials Project"}, {"formula": "NpS3", "space_group": "P2_1/m", "share_of_atoms": 0.111, "formation_energy_eV_per_atom": -1.451, "structure_is_by_analogy": true}], "energy_above_that_mixture_meV_per_atom": 33}, "notes_on_the_results": {"notes": ["Through its 6 S, Pb1 shares edges with 4 Pb and 2 Np, and corners with 6 Pb (Pb–S–Pb 121 to 164°), 4 Zn and 1 Np. Through its 7 S, Pb2 shares faces with 2 Pb, edges with 2 Pb and 3 Np, and corners with 6 Pb, 3 Zn and 2 Np. Through its 4 S, Zn shares edges with 2 Np, and corners with 7 Pb and 2 Zn (Zn–S–Zn 114°). Through its 6 S, Np shares edges with 5 Pb, 2 Zn and 2 Np, and corners with 3 Pb.", "The magnetic order is undecided, since the lowest states are too close to rank with confidence.", "The gap depends on the order: in r²SCAN and on the same k-points, another state, with opposed spins and no net moment, has a gap that is 0.06 eV wider.", "The band gap is indirect, from the zone-boundary point k = (0.5, 0.5, 0) to a point near k = (0.35, 0.94, 0.06). At their nearest, the two edges' k-points lie 0.29 Å⁻¹ apart. Both edges of the gap belong to the majority spin. The least direct gap within one spin lies at the zone-boundary point k = (0.5, 0.5, 0). r²SCAN puts the filled 5f levels of neptunium too high and the empty ones too low, so the real gap may be much wider than r²SCAN's. Here k is in the reciprocal axes of the conventional cell.", "Spin–orbit coupling changes the gap by at most a third, and on average narrows the direct gaps by under a third of the least one, so the bands are taken not to be inverted by it."]}, "run_times": {"relaxation_and_ground_state": ["The learned potential PET-OMat, first guess at the structure, which DFT may not use (18 atoms): 8 s on 4 vCPUs (Intel Xeon).", "r²SCAN single point, 2 runs (18 atoms): 37 s (81 k-points, light settings) and 96 s (24 k-points, spin-polarised) on 4 vCPUs (AMD EPYC).", "r²SCAN single point, 11 runs (spin-polarised): from 60 s (18 atoms, 80 k-points, light settings) to 4.8 min (36 atoms, 40 k-points, light settings) on 16 vCPUs (AMD EPYC), summing to 21 min.", "r²SCAN single point (72 atoms, 24 k-points, spin-polarised, light settings): 14 min on 32 vCPUs (Intel Xeon).", "r²SCAN relaxation, 5 runs (spin-polarised): from 93 s (18 atoms, 120 k-points, 2 steps) to 8.3 min (36 atoms, 80 k-points, 2 steps) on 16 vCPUs (AMD EPYC), summing to 20 min.", "r²SCAN single point with band energies, 4 runs (18 atoms, spin-polarised): from 60 s (40 k-points, bands at 15 k-points) to 2.5 min (160 k-points, bands at 85 k-points) on 16 vCPUs (AMD EPYC), summing to 7.1 min.", "r²SCAN+SOC single point with band energies, 2 runs (18 atoms, 40 k-points): 3.2 min (bands at 15 k-points) and 17 min (with a search for the band edges over many further k-points) on 16 vCPUs (AMD EPYC).", "Together these used 26 vCPU-hours."]}}